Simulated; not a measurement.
{"formula": "NiRuIr2", "space_group": "P4/mmm", "property": "optical response and colour of a metal", "method": {"name": "r²SCAN", "program": "dft", "known_error": "In our tests on 21 metals, its reflectance near 633 nm missed the measured one by 4 percentage points in the median, but by 19 to 28 in copper, TiN and AuAl₂, and in an earlier test by 38 in VN."}, "notes": ["The spectrum is that of independent particles, without local fields or spin–orbit coupling. The free electrons' damping isn't calculated, but taken as 0.1 eV. The transitions between bands are smeared by 0.1 eV, and their lifetimes, which would smooth peaks and dips, are left out.", "A reflectance is a flat surface's at normal incidence, and the colour is that of its mirror reflection in daylight. They and ε are means over polarisations. The film is free-standing and has that mean ε, and the sunlight is AM1.5G. The sphere is far smaller than the wavelength, and a value for a range is a mean over photon energy.", "These are the figures of the magnetic order that is given, and can change much with that order. The plasma energy and colour can be far off if the moments are false.", "The lowest plasmon is taken as the first energy at which ε₁ rises through zero with an ε₂ under 2, or under 5 if that zero is sharp.", "The remaining notes are on the crystal's structure and ground state.", "r²SCAN can give a metal moments that are too large, or that the real one lacks, and can choose the wrong order."], "values": {"unscreened_plasma_energy_of_free_electrons_eV": 7.47, "least_unscreened_plasma_energy_over_polarisations_eV": 6.63, "polarisation_of_plasmon_and_onset": "across c", "lowest_plasmon_eV": null, "interband_onset_eV": null, "reflectance_percent": {"450 nm": 72, "550 nm": 76, "633 nm": 76, "650 nm": 76}, "permittivity_at_633_nm": {"ε1": -25, "ε2": 38}, "interband_ε2": {"0.5 eV": 180, "0.75 eV": 88, "1 eV": 86, "1.25 eV": 67, "1.5 eV": 51, "2 eV": 37, "3 eV": 20, "5 eV": 5.7}, "plasmonic_quality_−ε1/ε2_at_633_nm": 0.67, "colour_CIELAB": {"L*": 90, "a*": -1, "b*": 2, "C*": 2}, "sunlight_absorbed_by_an_opaque_piece_percent": 22, "daylight_through_a_10_nm_film_percent": 9, "width_of_hyperbolic_range_eV": 0.0, "absorption_of_a_small_sphere_in_water_um2_per_um3": {"400 to 700 nm": 7.3, "700 to 1350 nm": 1.8}, "mean_interband_ε2_from_800_to_2500_nm": 85}, "structure": {"cell": {"a": 2.687, "c": 7.301}, "sites": [["Ni", "1a", 0, 0, 0], ["Ru", "1b", 0, 0, 0.5], ["Ir", "2h", 0.5, 0.5, 0.2432]], "relaxed_in": "r²SCAN", "starting_structure": "a calculated one from the Alexandria database"}, "ground_state": {"method": "r²SCAN", "program": "dft", "energy_above_hull_meV_per_atom": 40, "magnetic_order": "ferromagnetic"}, "notes_on_the_results": {"notes": ["The free electrons' plasma energy is 7.47 eV (7.9 across c and 6.6 along c). The plasmon is given for light polarised across c, where the crystal conducts best. That polarisation's ε₁ first rises through zero at 9.75 eV, but with an ε₂ of 3.0 that is too damped to count as a plasmon. With such a loss a zero counts only if its width is under a fifth of its energy, and this one's width is more than that energy. That polarisation has no plasmon up to 24 eV.", "For light polarised across c, the ε₂ of the transitions between bands is already over 1 at 0.3 eV, the lowest energy that is looked at, so no onset is given.", "The absorption of a small sphere of it in water has no strong, clear peak between 0.5 and 5 eV, but rises to 58 μm² per μm³ by 5 eV. The sphere's plasmon needs ε₁ near −3.5 and a small ε₂."]}, "run_times": {"this_property": ["r²SCAN single point with independent-particle optics (4 atoms, 3,888 k-points, 74 bands, k·p interpolation between the k-points, spin-polarised): 3.0 min on 4 vCPUs (Intel Xeon)."]}}